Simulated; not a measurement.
{"formula": "Cs2MgGeBr6", "space_group": "Fm-3m", "property": "relaxed structure and formation energy", "method": {"name": "r²SCAN+rVV10", "program": "dft"}, "notes": ["A learned potential took the relaxation's first steps, and DFT finished it. No distortion of lower symmetry was looked for, except any that an order of spins or orbitals brings, so the crystal may be unstable against one.", "The hull is built from a list of measured and predicted phases of these elements, in the same method. Most of those were relaxed by a learned potential and then loosely by DFT, which in a few left the potential's cell as it was.", "The formation energy is relative to bcc Cs, hcp Mg, diamond Ge and solid Br₂.", "Our list of phases has no other structure of this formula, so none was compared.", "The gap of a halide in r²SCAN+rVV10 is typically 25 to 35% too narrow, by our tests."], "values": {"formation_energy_eV_per_atom": -1.539, "energy_above_hull_meV_per_atom": 34, "cohesive_energy_eV_per_atom": 3.17, "band_gap_eV": 2.71, "gap_is_direct": false, "least_direct_gap_eV": 3.12, "density_g_per_cm3": 4.35, "volume_Å3_per_atom": 32.11, "magnetic_order": "none", "dimensions_of_bonding": 3, "is_polar": false, "nearest_neighbours_Å": {"Mg–Br": 2.67, "Ge–Br": 2.77, "Cs–Br": 3.84}, "neighbours": {"Cs": "12 Br at 3.84 Å [CsBr₁₂ cuboctahedron]", "Mg": "6 Br at 2.67 Å [MgBr₆ octahedron]", "Ge": "6 Br at 2.77 Å [GeBr₆ octahedron]", "Br": "1 Mg at 2.67 Å, 1 Ge at 2.77 Å and 4 Cs at 3.84 Å"}, "lowest_mixture_of_other_formulas": [{"formula": "CsGeBr3", "space_group": "R3m", "share_of_atoms": 0.5, "formation_energy_eV_per_atom": -1.239, "structure_is_from": "the Materials Project"}, {"formula": "CsMgBr3", "space_group": "P6_3/mmc", "share_of_atoms": 0.5, "formation_energy_eV_per_atom": -1.908, "structure_is_from": "the Materials Project"}], "energy_above_that_mixture_meV_per_atom": 34}, "structure": {"cell": {"a": 10.871}, "sites": [["Cs", "8c", 0.25, 0.25, 0.25], ["Mg", "4a", 0, 0, 0], ["Ge", "4b", 0.5, 0.5, 0.5], ["Br", "24e", 0.2453, 0, 0]], "relaxed_in": "r²SCAN+rVV10", "before_relaxation": {"source": "a calculated one from the Alexandria database", "space_group": "Fm-3m", "cell": {"a": 11.077}, "sites": [["Cs", "8c", 0.25, 0.25, 0.25], ["Mg", "4a", 0, 0, 0], ["Ge", "4b", 0.5, 0.5, 0.5], ["Br", "24e", 0.2453, 0, 0]]}}, "notes_on_the_results": {"notes": ["Through its 6 Br, Mg shares corners with 6 Ge. Through its 6 Br, Ge shares corners with 6 Mg. That count leaves out Cs.", "No moments survive from a start with parallel spins.", "The band gap is indirect, from W to L. The least direct gap lies at L."], "on_the_method": {"known_error": "On compounds with a large volume per atom in our tests, it missed measured formation enthalpies by 0.06 eV per atom and volumes by 1.7% on average. Its competing phases and elements may have used any of our builds. Put on one zero, their energies agreed within 0.13 meV per atom in nine of ten, but about one magnetic run in fifty ended in another state."}}, "run_times": {"relaxation_and_ground_state": ["The learned potential PET-MAD, first guess at the structure, which DFT may not use (10 atoms): 12 s on 4 vCPUs (AMD EPYC).", "r²SCAN+rVV10 single point, 2 runs (10 atoms): 11 s (5×5×5 k-mesh) and 13 s (3×3×3 k-mesh, spin-polarised) on 4 vCPUs (Intel Xeon).", "r²SCAN+rVV10 relaxation (10 atoms, 3×3×3 k-mesh, 5 steps): 15 s on 4 vCPUs (Intel Xeon).", "r²SCAN+rVV10 single point with band energies, 2 runs (10 atoms, 3×3×3 k-mesh): 9 s (bands at 13 k-points) and 10 s (bands at 22 k-points) on 4 vCPUs (Intel Xeon).", "Together these used 4.7 vCPU-minutes."]}}